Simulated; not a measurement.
{"formula": "Cu2Au", "space_group": "I4/mmm", "property": "Mössbauer parameters", "of": {"nucleus": "197Au"}, "method": {"name": "r²SCAN", "program": "dft", "known_error": "Those of linear gold(I) were 11 to 38% too small, and those of square-planar gold(III) up to 1.9 mm/s off, most of all where the measured one is near zero."}, "notes": ["Spin–orbit coupling is left out, which can move the gradients at and beside Au. In our tests it moved some heavy elements' by next to nothing, and Bi's in Bi₂Se₃ by over half."], "structure": {"cell": {"a": 3.078, "c": 8.564}, "sites": [["Cu", "4e", 0, 0, 0.3217], ["Au", "2a", 0, 0, 0]], "relaxed_in": "r²SCAN", "starting_structure": "a calculated one from the Alexandria database"}, "values": {"sites": {"Au": {"isomer_shift_mm_per_s": null, "quadrupole_splitting_mm_per_s": -0.81, "Vzz_1e21_V_per_m2": -7.62, "asymmetry": 0, "Vzz_axis": "along c (towards a neighbouring Cu)"}}}, "ground_state": {"method": "r²SCAN", "program": "dft", "energy_above_hull_meV_per_atom": 25, "magnetic_order": "none"}, "notes_on_the_results": {"notes": ["The parameters are for atoms at rest. Velocities are for the γ ray of 77.3 keV. The splitting has the sign of eQVzz, for the ground level's tabulated quadrupole moment Q of +547 mb (Stone, IAEA, INDC(NDS)-0833, 2021).", "At Au the isomer shift comes out as +1.93 mm/s.", "By Löwdin's projections in the DFT code, Au's d orbitals hold 9.77 electrons, and dxy + dx²−y² − (dxz + dyz)/2 − dz² is +0.02, with z along the axis of Vzz. These counts move charge from anions to cations, so they compare only between sites with like neighbours, and to about 0.03 electron. A positive imbalance makes Vzz more positive, but uneven p orbitals, which aren't counted, often outweigh it.", "The isomer shift is against a source in Pt, from the density at the nucleus by a straight line that is fitted to the measured shifts of 12 sites. It misses those by nearly a fifth of their range, so the shift isn't given as a value.", "The remaining notes are on the crystal's structure and ground state.", "Another structure of this formula, one from Alexandria in space group Cmcm, lies 18 meV per atom below the crystal."]}, "run_times": {"this_property": ["r²SCAN single point with electric field gradients (3 atoms, 25,600 k-points): 35 s on 4 vCPUs (Intel Xeon).", "r²SCAN single point with electric field gradients on a coarser k-mesh as a check (3 atoms, 9,600 k-points): 52 s on 4 vCPUs (Intel Xeon).", "r²SCAN single point (3 atoms, 5,400 k-points): 32 s on 4 vCPUs (Intel Xeon).", "Together these used 7.9 vCPU-minutes."]}}